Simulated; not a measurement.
{"title": "H₂(g) → H* + H*, at an adatom and the nearest rest atom (bare In and bare N) on InN(000-1)-2×2 with In adatoms", "sort": "dissociative adsorption", "process": "epitaxy on InN from the vapour, or its doping, pretreatment or contamination", "equation": "H₂(g) → H* + H*", "surface": "InN(000-1)-2×2 with In adatoms: the face that ends in N, with one adatom over a hollow and one rest atom in each 2×2 unit. It is clean. The site is an adatom and the nearest rest atom (In and N), which are bare. In the equation, * marks a group on the surface.", "molecules": ["hydrogen"], "series": [{"series": "dissociative adsorption, as the crystal changes (reaction: H₂(g) → H* + H*; face: (000-1)-2×2 with metal adatoms; cover of the other sites: none; site: an adatom and the nearest rest atom)", "what_changes": "the crystal", "here": "InN, at an adatom and the nearest rest atom (bare In and bare N)"}, {"series": "dissociative adsorption, as the face changes (reaction: H₂(g) → H* + H*; crystal: InN; cover of the other sites: none)", "what_changes": "the face", "here": "(000-1)-2×2 with metal adatoms, at an adatom and the nearest rest atom (bare In and bare N)"}, {"series": "dissociative adsorption, as the reaction changes (crystal: InN; face: (000-1)-2×2 with metal adatoms; cover of the other sites: none; at an adatom and the nearest rest atom (bare In and bare N))", "what_changes": "the reaction", "here": "H₂(g) → H* + H*"}], "method": {"slab": "The slab has 8 atomic layers, and was built at the bulk's r²SCAN+rVV10 lattice constants. Its lowest two layers are held, as is the underside's ending of H on three dangling bonds in four and NH₃ on the fourth. The top's reconstruction and cover were chosen, and weren't tested against others. For this record DFT relaxed all but the 45 held atoms of the slab's 120 (In₅₁N₅₁H₁₈), in a periodic cell of 12.25 by 12.25 Å at 120° (1.30 nm²) that is 27.5 Å high.", "dft": "Plane-wave PAW DFT in our DFT code, with a cutoff of 510 eV (around which the plane waves fade out), a 2×2 mesh of k-points shifted from Γ by 0.5 and 0.5 of a step, Gaussian smearing of 0.02 eV and a dipole correction. Each gas is one molecule in a box, at the same cutoff. Structures were converged on r²SCAN+rVV10's own forces, to 0.03 eV/Å unless a doubt says otherwise, by our optimiser, in which a learned potential only chooses the next point. Each energy is then a single point with a search for lower electronic states, magnetic ones included. The values in HSE06-D3(BJ), rev-vdW-DF2 and RPBE are such single points on r²SCAN+rVV10's structures, and not those methods' own minima or saddles. RPBE has no dispersion term, so can put a state that dispersion binds, as it does a large adsorbed molecule, far too high.", "search": "Paths were searched with the potential PET-MAD (PET-MAD-S 1.6, learned from r²SCAN without spin), with D3(BJ) added. From 2 choices of reacting atoms it relaxed 94 poses with the bonds half made, tried to climb from 1 of them to saddles, and drove the bonds from 10 other starts, and found 11 paths, repeats included. The choices were of these sorts: H goes to the In adatom and H to the N rest atom; H goes to the N rest atom and H to the In adatom. 2 of the lowest paths were then tried in DFT. The record gives one that runs downhill from the gas if there is one, and otherwise the lowest, preferring those without side reactions. Each saddle has a negative curvature in DFT, and was followed down on both sides. A lower path, or another reaction altogether, may exist. Any barrier between the gas and the path's start wasn't searched for in DFT.", "zero_point_terms": "They are harmonic, from the vibrations of 10 atoms at and around the reacting bonds, with all the others held. Each is for r²SCAN+rVV10's own states, and needn't suit a method whose value is between others.", "warnings": "The optimiser's points go through the program's interface for dynamics, which can warn of a trajectory's energy whenever the search jumps to an unrelated structure. A real change of electronic state at a given structure shows against its single point, and is then listed as a doubt."}, "known_errors": ["This sort of step missed our check against measurements. Against 3 measured activation energies of hydrides' and HCl's sticking on Si(001) and Ge(001), with zero-point terms added and the lowest of our mechanisms for each, r²SCAN+rVV10 was off by 0.33 eV on average (98% of their mean size), and too low in each. On the same structures the error was 0.26 eV (77%) in HSE06-D3(BJ), 0.21 eV (62%) in rev-vdW-DF2, 0.19 eV (57%) in RPBE. An apparent activation energy of sticking is only a rough measure of the saddle's energy from the gas.", "In 94 random steps of this kind, a second search with two to four times the tries found a path more than 0.1 eV lower, or one with no barrier, in 6, where barriers averaged 1.0 eV. Six slower ones hadn't ended, and neither search can find a mechanism that wasn't among its routes.", "On our structures, mostly of non-metals, VASP's single points repeated 133 of r²SCAN+rVV10's barriers to 0.008 eV on average (1% of their mean size), and 159 reaction energies to 0.012 eV (1%). A finer k-mesh moved such values by under 0.01 eV on average (under 1%), and by 0.17 eV at most.", "Energies are electronic ones, extrapolated to no smearing, with no zero-point, thermal or entropy terms and no spin–orbit coupling. They hold for this slab and coverage, and the slab's size wasn't varied for this case."], "reacting_bonds": {"site_and_mechanism": "H goes to the N rest atom and H to the In adatom", "bonds_to_form": ["H121–N3", "H122–In119"], "bonds_to_break": ["H121–H122"]}, "outcome": "One saddle was found on the path.", "values": [{"quantity": "barrier", "definition": "The energy of the saddle less that of the path's start.", "eV": {"r²SCAN+rVV10": 0.24, "HSE06-D3(BJ)": 0.25, "rev-vdW-DF2": 0.27, "RPBE": 0.37}, "agreement": "The slab's 3 methods with dispersion span 0.03 eV, or 13% of r²SCAN+rVV10's value.", "zero_point_term_to_add_eV": {"r²SCAN+rVV10": -0.02}}, {"quantity": "saddle's energy from the gas", "definition": "The energy of the saddle less that of the reactants apart. It's negative where the saddle lies below the gas's level.", "eV": {"r²SCAN+rVV10": 0.14, "HSE06-D3(BJ)": 0.11, "rev-vdW-DF2": 0.18, "RPBE": 0.38}, "agreement": "The slab's 3 methods with dispersion agree on the sign, and span 0.07 eV, or 50% of r²SCAN+rVV10's value. RPBE, without dispersion, has the same sign as r²SCAN+rVV10.", "zero_point_term_to_add_eV": {"r²SCAN+rVV10": 0.06}}, {"quantity": "reverse barrier", "definition": "The energy of the saddle less that of the path's end.", "eV": {"r²SCAN+rVV10": 2.84, "HSE06-D3(BJ)": 3.09, "rev-vdW-DF2": 2.57, "RPBE": 2.71}, "agreement": "The slab's 3 methods with dispersion span 0.52 eV, or 18% of r²SCAN+rVV10's value.", "zero_point_term_to_add_eV": {"r²SCAN+rVV10": -0.15}}, {"quantity": "adsorption energy", "definition": "The energy of the path's start less that of the reactants apart. It's negative where the gas binds, before it reacts. Only places near the reacting sites were searched.", "eV": {"r²SCAN+rVV10": -0.1, "HSE06-D3(BJ)": -0.14, "rev-vdW-DF2": -0.09, "RPBE": 0.01}, "agreement": "The slab's 3 methods with dispersion agree on the sign, and span 0.05 eV.", "zero_point_term_to_add_eV": {"r²SCAN+rVV10": 0.08}}, {"quantity": "reaction energy", "definition": "The energy of the path's end less that of the reactants apart. It's negative where the step releases energy. The product is the minimum in which this path ends, and may not be the lowest.", "eV": {"r²SCAN+rVV10": -2.69, "HSE06-D3(BJ)": -2.98, "rev-vdW-DF2": -2.39, "RPBE": -2.33}, "agreement": "The slab's 3 methods with dispersion agree on the sign, and span 0.59 eV, or 22% of r²SCAN+rVV10's value. RPBE, without dispersion, has the same sign as r²SCAN+rVV10.", "zero_point_term_to_add_eV": {"r²SCAN+rVV10": 0.21}}], "rate_constants": {"about": "log₁₀ of rates in s⁻¹ over one saddle at one site, by harmonic transition-state theory. Each takes its method's energies, and r²SCAN+rVV10's quantum vibrations of the atoms that the zero-point terms cover, with those under 50 cm⁻¹ raised to that. The spread is that of the methods with dispersion. It isn't the whole error, since tunnelling, other paths, anharmonic motion and the other atoms' entropy are left out. None is given where a barrier is too low for the theory, or from a molecule that the method binds by under 3kT. They haven't been checked against measurements, and aren't rates of growth or etching.", "tables": [{"of": "From the gas over the saddle. It's for a free site and an ideal gas at 1 Torr, and holds while adsorbed molecules mostly desorb again. None is given where they would mostly fill the site.", "rates": [{"celsius": 400, "log10_per_second": {"r²SCAN+rVV10": 2.6, "HSE06-D3(BJ)": 2.8, "rev-vdW-DF2": 2.3, "RPBE": 0.8}, "spread_in_decades": 0.5}, {"celsius": 550, "log10_per_second": {"r²SCAN+rVV10": 2.8, "HSE06-D3(BJ)": 3.0, "rev-vdW-DF2": 2.5, "RPBE": 1.3}, "spread_in_decades": 0.5}, {"celsius": 700, "log10_per_second": {"r²SCAN+rVV10": 3.0, "HSE06-D3(BJ)": 3.1, "rev-vdW-DF2": 2.7, "RPBE": 1.7}, "spread_in_decades": 0.4}]}, {"of": "Backwards from the path's end over the saddle.", "rates": [{"celsius": 400, "log10_per_second": {"r²SCAN+rVV10": -7.3, "HSE06-D3(BJ)": -9.1, "rev-vdW-DF2": -5.3, "RPBE": -6.3}, "spread_in_decades": 3.8}, {"celsius": 550, "log10_per_second": {"r²SCAN+rVV10": -3.5, "HSE06-D3(BJ)": -5.1, "rev-vdW-DF2": -1.9, "RPBE": -2.8}, "spread_in_decades": 3.2}, {"celsius": 700, "log10_per_second": {"r²SCAN+rVV10": -1.0, "HSE06-D3(BJ)": -2.3, "rev-vdW-DF2": 0.4, "RPBE": -0.3}, "spread_in_decades": 2.7}]}]}, "states": {"about": "All of these are r²SCAN+rVV10's, unless a key names another method. An atom's number is its place in the cell, and a bonded neighbour is any atom within about 1.3 times the sum of the covalent radii, which at a saddle can be a mere contact. Energies count from the surface before the step, with any arriving gas far away. An imaginary wavenumber is from DFT's curvature along a direction that the optimiser's model gave, so its size is a lower limit. Stiff vibrations are the harmonic ones above 1300 cm⁻¹, of the atoms around the reacting bonds alone. A slab's gap and edges are those of the whole thin slab at its k-points, surface states and underside included, so they aren't the material's own. Those points omit Γ, so they can overstate even the slab's gap, and serve only to compare states. Where a molecule has no bound empty level, its LUMO is a state of its box. The dipole is the whole cell's, and is positive where its positive end is on top.", "in_order": [{"state": "the surface before the step", "is": "a minimum", "bonded_neighbours_Å": {"N3": "In15 2.07, In17 2.07, In13 2.07", "In119": "N10 2.21, N6 2.21, N7 2.21"}, "bader_charges_e": {"N3": -1.46, "In119": 1.24}, "gap_eV": {"r²SCAN+rVV10": 0.55, "HSE06-D3(BJ)": 0.95}, "band_edges_from_the_vacuum_eV": {"r²SCAN+rVV10": {"highest_filled": -4.68, "lowest_empty": -4.13}, "HSE06-D3(BJ)": {"highest_filled": -4.74, "lowest_empty": -3.79}}, "dipole_e_Å": -0.01}, {"state": "the arriving gas", "is": "a molecule of H₂", "lengths_Å": {"H121–H122": 0.74}, "stiff_vibrations_per_cm": [4431], "bonded_neighbours_Å": {"H121": "H122 0.74", "H122": "H121 0.74"}, "bader_charges_e": {"H121": 0.0, "H122": 0.0}, "homo_lumo_gap_eV": {"r²SCAN+rVV10": 10.91, "HSE06-D3(BJ)": 11.48}}, {"state": "the path's start", "is": "a minimum", "energy_eV": -0.1, "lengths_Å": {"H121–N3": 2.48, "H122–In119": 3.43, "H121–H122": 0.75}, "stiff_vibrations_per_cm": [4232], "bonded_neighbours_Å": {"N3": "In15 2.07, In13 2.07, In17 2.07", "In119": "N6 2.21, N7 2.21, N10 2.21", "H121": "H122 0.75", "H122": "H121 0.75"}, "bader_charges_e": {"N3": -1.46, "In119": 1.26, "H121": 0.06, "H122": -0.08, "sum over the atoms from the gas": -0.02}, "gap_eV": {"r²SCAN+rVV10": 0.56, "HSE06-D3(BJ)": 0.96}, "dipole_e_Å": -0.02}, {"state": "the saddle", "is": "a saddle", "energy_eV": 0.14, "lengths_Å": {"H121–N3": 1.54, "H122–In119": 2.37, "H121–H122": 0.9}, "angles_deg": {"H122–H121–N3": 165, "H121–H122–In119": 120}, "imaginary_wavenumber_per_cm": 677, "stiff_vibrations_per_cm": [1953], "bonded_neighbours_Å": {"N3": "In17 2.11, In13 2.11, In15 2.11", "In119": "N6 2.21, N7 2.21, N10 2.34", "H121": "H122 0.90", "H122": "H121 0.90"}, "bader_charges_e": {"N3": -1.39, "In119": 1.28, "H121": 0.23, "H122": -0.29, "sum over the atoms from the gas": -0.06}, "gap_eV": {"r²SCAN+rVV10": 0.54, "HSE06-D3(BJ)": 0.99}, "dipole_e_Å": -0.04}, {"state": "the path's end", "is": "a minimum", "energy_eV": -2.69, "lengths_Å": {"H121–N3": 1.02, "H122–In119": 1.71, "H121–H122": 4.66}, "stiff_vibrations_per_cm": [1805, 3453], "bonded_neighbours_Å": {"N3": "H121 1.02, In15 2.13, In13 2.13, In17 2.16", "In119": "H122 1.71, N10 2.26, N7 2.30, N6 2.30", "H121": "N3 1.02", "H122": "In119 1.71"}, "bader_charges_e": {"N3": -1.42, "In119": 1.38, "H121": 0.35, "H122": -0.31, "sum over the atoms from the gas": 0.04}, "gap_eV": {"r²SCAN+rVV10": 0.49, "HSE06-D3(BJ)": 0.96}, "dipole_e_Å": -0.15}]}, "structures": {"about": "Positions in Å of the reacting groups and the atoms that hold them, with the vacuum along +z. The slab is periodic in its plane, so two bonded atoms may be printed a cell apart. The minima and saddles are r²SCAN+rVV10's.", "the path's start": "N3 1.02 1.77 17.69; N6 4.01 3.67 17.77; N7 1.17 5.31 17.76; N10 4.01 6.94 17.76; In13 1.98 0.11 16.91; In15 -0.90 1.77 16.90; In17 1.98 3.43 16.91; In119 3.06 5.30 18.91; H121 1.32 2.55 20.02; H122 1.47 2.84 20.70", "the saddle": "N3 1.07 1.85 17.72; N6 4.01 3.64 17.67; N7 1.15 5.29 17.67; N10 3.97 6.87 17.85; In13 1.98 0.11 16.95; In15 -0.90 1.77 16.95; In17 2.01 3.48 16.76; In119 2.94 5.09 18.95; H121 1.47 2.55 19.03; H122 1.80 3.12 19.64", "the path's end": "N3 1.03 1.78 17.57; N6 3.99 3.68 17.81; N7 1.19 5.30 17.82; N10 3.99 6.92 17.80; In13 2.02 0.03 16.87; In15 -0.99 1.76 16.87; In17 2.05 3.56 16.89; In119 3.08 5.33 19.13; H121 1.03 1.78 18.59; H122 3.07 5.31 20.84"}, "run_times": ["relaxations with the learned potential PET-MAD and D3(BJ) (120 atoms): 22 s on 8 vCPUs (Intel Xeon).", "search for the step's paths with the learned potential PET-MAD and D3(BJ) (122 atoms): 442 s on 16 vCPUs (Intel Xeon).", "r²SCAN+rVV10 relaxation in our DFT code, with the learned potential PET-MAD choosing the steps, 2 runs (120 to 122 atoms): 111 to 396 s each on 16 vCPUs (Intel Xeon).", "r²SCAN+rVV10 single point in our DFT code, with a search for lower electronic states, 5 runs (120 to 122 atoms): 311 to 768 s each on 16 vCPUs (AMD EPYC, AMD EPYC 9755, Intel Xeon, Intel Xeon 6975P-C).", "r²SCAN+rVV10 relaxation of a molecule in our DFT code, with the learned potential PET-MAD choosing the steps (2 atoms): 15 s on 8 vCPUs (AMD EPYC).", "r²SCAN+rVV10 single point of a molecule in our DFT code, with a search for lower electronic states (2 atoms): 18 s on 8 vCPUs (AMD EPYC).", "r²SCAN+rVV10 search for saddles and their ends in our DFT code, with the learned potential PET-MAD choosing the steps (122 atoms): 840 s on 16 vCPUs (AMD EPYC).", "rev-vdW-DF2 single point of a molecule in our DFT code, with a search for lower electronic states (2 atoms): 9 s on 8 vCPUs (AMD EPYC).", "RPBE single point of a molecule in our DFT code, with a search for lower electronic states (2 atoms): 6 s on 8 vCPUs (AMD EPYC).", "HSE06-D3(BJ) single point of a molecule in our DFT code, with a search for lower electronic states (2 atoms): 9 s on 8 vCPUs (AMD EPYC).", "rev-vdW-DF2 single point in our DFT code, with a search for lower electronic states (120 atoms): 331 s on 16 vCPUs (AMD EPYC 9755).", "RPBE single point in our DFT code, with a search for lower electronic states (120 atoms): 250 s on 16 vCPUs (AMD EPYC 9755).", "HSE06-D3(BJ) single point in our DFT code, with a search for lower electronic states (120 atoms): 28 s on one H100.", "rev-vdW-DF2 single points on 3 structures in our DFT code, with a search for lower electronic states (122 atoms): 1,718 s on 16 vCPUs (Intel Xeon).", "RPBE single points on 3 structures in our DFT code, with a search for lower electronic states (122 atoms): 487 s on 16 vCPUs (AMD EPYC).", "HSE06-D3(BJ) single points on 3 structures in our DFT code, with a search for lower electronic states (122 atoms): 80 s on one H100.", "r²SCAN+rVV10 force constants by finite differences in our DFT code, 4 runs (120 to 122 atoms): 898 to 1,480 s each on 16 vCPUs (AMD EPYC, AMD EPYC 9755, Intel Xeon 6975P-C).", "r²SCAN+rVV10 force constants by finite differences in our DFT code (2 atoms): 22 s on 8 vCPUs (AMD EPYC)."]}